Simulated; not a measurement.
{"formula": "Pt2Ag4Au5", "space_group": "C2/m", "property": "Bader charges", "method": {"name": "r²SCAN, with Bader's analysis of the density", "program": "our DFT code", "known_error": "In our tests on over 100 crystals, our DFT code's and VASP's mean charges of an element differed by 0.01 e in the median, and by about 0.3 e at most, in perchlorates, where our DFT code's match a calculation with all the electrons."}, "notes": ["Sites are numbered by element in the order of the structure's list, and are given only where an element's atoms differ by 0.05 e or more.", "A Bader charge is not an oxidation state: in a salt it's usually smaller, and in an alloy it also counts how the atoms share the space.", "Our own script averages the atoms' charges, and gives any maximum of the density on a bond between two like atoms of a non-metal or metalloid to those atoms.", "Electrons between the atoms, as in an electride, count as an atom's unless the density has a maximum there.", "The values leave out spin–orbit coupling."], "values": {"mean_charges_e": {"Pt": -0.16, "Ag": 0.23, "Au": -0.12}, "charges_of_unlike_sites_e": {"Ag1": 0.2, "Ag2": 0.27, "Au1": -0.05, "Au2": -0.14, "Au3": -0.13}, "mean_basin_volumes_Å3": {"Pt": 17.4, "Ag": 15.4, "Au": 17.9}}, "structure": {"cell": {"a": 12.598, "b": 2.865, "c": 11.843, "beta": 119.52}, "sites": [["Pt", "4i", 0.2738, 0, 0.9146], ["Ag", "4i", 0.3633, 0, 0.5495], ["Ag", "4i", 0.4517, 0, 0.1819], ["Au", "2a", 0, 0, 0], ["Au", "4i", 0.0907, 0, 0.6346], ["Au", "4i", 0.1819, 0, 0.2669]], "relaxed_in": "r²SCAN", "starting_structure": "a calculated one from the Alexandria database"}, "ground_state": {"method": "r²SCAN", "program": "our DFT code", "energy_above_hull_meV_per_atom": 19, "magnetic_order": "none"}, "run_times": {"this_property": ["Our DFT code, r²SCAN single point with Bader charges (11 atoms, 500 k-points): 19 s on 16 vCPUs (AMD EPYC)."]}}